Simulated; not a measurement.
{"formula": "RbFeScF6", "space_group": "C2", "property": "magnetic ground state among collinear orders", "method": {"name": "r²SCAN+U (U = 2.5 eV on Fe)", "program": "dft", "known_error": "On oxides and halides with a U in our tests, it told rightly whether a magnet has a net moment or is an antiferromagnet in 158 of 184, missed measured ordered moments by 0.3 μB on average, and gave an order to 10 of 11 that really have none. Its competing phases and elements may have used any of our builds. Put on one zero, their energies agreed within 0.13 meV per atom in nine of ten, but about one magnetic run in fifty ended in another state."}, "notes": ["The moments are spins alone, and a site's is that within a sphere whose radius is about 0.4 of its atom's shortest bond.", "A label such as F1 counts that element's sites, in the structure's order.", "In our tests on five chlorides and bromides, the gap in r²SCAN with a U was up to 1.5 eV too narrow. We have tested no fluoride, whose gap may be several eV too narrow.", "With a U, an order of the d orbitals can distort a crystal far more than it really does."], "caution": "Some of these results are doubtful; see the notes after them.", "values": {"magnetic_order": "ferromagnetic", "kind_of_order_is_decided_in_this_method": false, "net_moment_μB_per_formula_unit": 4.0, "magnetisation_T": 0.29, "site_moments_μB": {"Fe": 3.49, "F1": 0.03}}, "structure": {"cell": {"a": 5.506, "b": 9.675, "c": 5.957, "beta": 90.02}, "sites": [["Rb", "2a", 0, 0, 0], ["Fe", "2b", 0, 0.3344, 0.5], ["Sc", "2b", 0, 0.6669, 0.5], ["F", "4c", 0.1136, 0.5027, 0.3143], ["F", "4c", 0.181, 0.8029, 0.3078], ["F", "4c", 0.1903, 0.1868, 0.3188]], "relaxed_in": "r²SCAN+U (U = 2.5 eV on Fe)", "starting_structure": "a calculated one from the Alexandria database"}, "ground_state": {"method": "r²SCAN+U", "program": "dft", "energy_above_hull_meV_per_atom": 46}, "notes_on_the_results": {"notes": ["The lowest orders that were compared lie within 1 meV per magnetic atom of each other, so in this method the crystal would order only below about 10 K, if at all, unless other pairs of spins couple more strongly.", "The crystal's relaxation began in space group P312 with 9 atoms in the primitive cell, and didn't keep that symmetry.", "The magnetic order is undecided, since the lowest states are too close to rank with confidence. One of them has opposed spins and no net moment, and the values are for another.", "This is the lowest state found from seven collinear starts. With the full k-points, and relaxed only where that promised a gain, the best other state, in which the share of Fe–Fe pairs that are opposed is none at 5.51 Å, none at 5.57 Å and all at 5.96 Å, lies within 0.1 meV per Fe of it.", "The electrons with a U may settle in several states, and this is the lowest that a search found in this cell. The orbitals with a U have less symmetry than the starting structure, and the atoms were free to follow."]}}